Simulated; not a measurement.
{"title": "Mg dissolved in Ni₂Si", "series": ["Guests in Ni₂Si, between the sites", "Guests in Ni₂Si, on the Ni site", "Guests in Ni₂Si, on the Si site", "Mg in silicides, between the sites", "Mg in silicides, on a metal's site", "Mg in silicides, on a non-metal's site"], "method": "Plane-wave PAW DFT in our DFT code, in a neutral periodic cell of the ideal crystal, of fixed size, at 0 K, with no zero-point energy or spin–orbit coupling. The learned potential PET-OMat-S 1.0 proposed starting structures, and gives none of the values. r²SCAN relaxed them with quicker settings: a 2×2×2 k-mesh, a smearing of 0.2 eV, coarser grids, larger cores for a host's late metals, and plane waves that fade out around 390 eV. r²SCAN's energies are single points at those structures, on a 7×7×6 mesh (interpolated from a coarser one) with that cutoff at 510 eV and a search for lower electronic and magnetic states, and are extrapolated from a smearing of 0.1 eV to none. PBEsol, RPBE and optB86b-vdW gave single points on the coarse mesh, with spin only where r²SCAN has moments and with those structures stretched to each one's own lattice, and take r²SCAN's correction for the mesh.", "definitions": "A solution energy is that of putting one guest atom in the crystal, and is positive where that costs energy. The guest comes from hexagonal close-packed Mg. A removed host atom goes to a reservoir at either of two limits. Each is where the host meets that pure element (face-centred cubic Ni; diamond-cubic Si) or, if that comes first, where the other element's vacancies cost nothing. Each method has its own limits, which are named as in r²SCAN. These are outer bounds, which ignore antisites, the host's other compounds and any that the guest would form. A relaxation volume is by how much the defect would swell the crystal at a fixed shape (which the bulk modulus also assumes), from the cell's pressure. The strain energy is roughly what that swelling would take off the solution energy, and hasn't been taken off. A route's highest saddle includes the making of any vacancy, and so is its activation energy in equilibrium, along its easiest direction. Routes and sites that aren't listed aren't compared, and may be lower.", "known_errors": "These solution energies haven't been checked against measurements. Interstitials' barriers in compounds haven't been checked against measurements. In compounds, activation energies were on average 51% off the measured ones, and 9 of 10 were too high. That misses our mark for the values. In tests, a final mesh 1.6 times as dense moved 9 solution energies by 0.03 eV on average (0.9% of their size, and 0.06 eV at most). Cells of twice the size moved 15 solution energies by 0.05 eV on average (1.4% of their size, and 0.19 eV at most). VASP in our DFT code's place moved 9 solution energies by 0.01 eV on average (0.3% of their size, and 0.03 eV at most).", "doubts": ["Some of these results are doubtful; see the notes after them."], "host": {"name": "Ni₂Si", "structure": "Co₂Si type", "space_group": "Pnma (62)", "r²SCAN lattice constants, Å": [4.93, 3.698, 7.01], "r²SCAN bulk modulus, GPa": 219, "supercell": "96 sites, at least 10.19 Å from their images", "formation energy, eV per atom": {"r²SCAN": -0.53, "PBEsol": -0.62, "RPBE": -0.51, "optB86b-vdW": -0.54}, "r²SCAN mean Bader charges, e": {"Ni": -0.28, "Si": 0.56}, "r²SCAN chemical potentials, in eV from the pure elements'": {"Ni-rich": {"Ni": 0.0, "Si": -1.58}, "Si-rich": {"Ni": -0.79, "Si": 0.0}}}, "sites": {"on the Ni site": {"solution energy, eV": {"against pure Ni": {"r²SCAN": 1.21, "PBEsol": 1.33, "RPBE": 1.12, "optB86b-vdW": 1.15}, "Ni-rich": {"r²SCAN": 1.21, "PBEsol": 1.33, "RPBE": 1.12, "optB86b-vdW": 1.15}, "Si-rich": {"r²SCAN": 0.42, "PBEsol": 0.39, "RPBE": 0.35, "optB86b-vdW": 0.34}}, "agreement": "r²SCAN, PBEsol, RPBE and optB86b-vdW put its value against pure Ni from 1.12 to 1.33 eV, a spread of 17% of r²SCAN's value.", "in r²SCAN": {"guest's nearest atoms' distances, Å": {"Ni": [2.5, 2.53, 2.56, 2.58, 2.58, 2.62, 2.62, 2.72], "Si": [2.54, 2.54, 2.62, 2.62, 2.64, 3.18]}, "guest's Bader charge, e": 1.62, "guest's Bader volume, Å³": 4.6, "guest's moment, μB": 0.0, "relaxation volume, Å³": 7.3, "those distances in the perfect crystal, Å": {"Si": [2.32, 2.32, 2.39, 2.55, 2.55], "Ni": [2.54, 2.54, 2.54, 2.54, 2.56, 2.61, 2.69, 2.69]}, "guest's distance from the site, Å": 0.1, "largest move of a host atom, Å": 0.21, "strain energy of the fixed cell, eV": 0.04, "atoms around the guest (x y z from it, Å)": "Ni 0.69 0.00 2.40; Ni 2.47 0.00 0.53; Si -1.45 -1.95 -0.76; Si -1.45 1.95 -0.76; Ni -2.51 0.00 0.51; Ni 1.44 1.82 -1.11; Ni 1.44 -1.83 -1.11; Si 1.30 1.91 1.23; Si 1.30 -1.91 1.23; Ni -1.04 -1.87 1.52; Ni -1.04 1.87 1.52; Si 0.93 0.00 -2.48; Ni -1.92 0.00 -1.92; Si -1.61 0.00 2.74; Ni -0.44 1.82 -2.89; Ni -0.44 -1.82 -2.89", "each Wyckoff site's energy over the lowest, with the quicker settings, eV": [["4c", 0.0], ["4c", 0.56]]}}, "on the Si site": {"solution energy, eV": {"against pure Si": {"r²SCAN": 1.15, "PBEsol": 1.35, "RPBE": 1.0, "optB86b-vdW": 1.0}, "Ni-rich": {"r²SCAN": -0.43, "PBEsol": -0.52, "RPBE": -0.54, "optB86b-vdW": -0.61}, "Si-rich": {"r²SCAN": 1.15, "PBEsol": 1.35, "RPBE": 1.0, "optB86b-vdW": 1.0}}, "agreement": "r²SCAN, PBEsol, RPBE and optB86b-vdW put its value against pure Si from 1.00 to 1.35 eV, a spread of 30% of r²SCAN's value.", "in r²SCAN": {"guest's nearest atoms' distances, Å": {"Ni": [2.41, 2.41, 2.43, 2.44, 2.44, 2.47, 2.48, 2.64, 2.64, 2.64], "Si": [3.0, 3.07, 3.07, 3.09]}, "guest's Bader charge, e": 1.59, "guest's Bader volume, Å³": 4.6, "guest's moment, μB": 0.0, "relaxation volume, Å³": 4.0, "those distances in the perfect crystal, Å": {"Ni": [2.29, 2.29, 2.29, 2.3, 2.32, 2.32, 2.39, 2.55, 2.55, 2.68]}, "guest's distance from the site, Å": 0.07, "largest move of a host atom, Å": 0.15, "strain energy of the fixed cell, eV": 0.01, "atoms around the guest (x y z from it, Å)": "Ni 0.67 -1.95 1.23; Ni 0.67 1.95 1.23; Ni -0.10 0.00 -2.43; Ni -1.25 -1.97 -0.74; Ni -1.25 1.97 -0.74; Ni 2.45 0.00 0.32; Ni -0.80 0.00 2.35; Ni 1.26 1.91 -1.31; Ni 1.26 -1.91 -1.31; Ni -2.62 0.00 0.34; Si -2.32 0.00 -1.91; Si -1.94 -1.84 1.52; Si -1.94 1.84 1.52; Si 2.40 0.00 -1.95; Ni 1.68 0.00 2.76"}}, "added, as an interstitial": {"solution energy, eV": {"r²SCAN": 3.87, "PBEsol": 4.09, "RPBE": 3.42, "optB86b-vdW": 3.62}, "agreement": "r²SCAN, PBEsol, RPBE and optB86b-vdW put it from 3.42 to 4.09 eV, a spread of 17% of r²SCAN's value.", "in r²SCAN": {"form": "The guest is on a site of Ni, 0.13 Å from its centre. Empty or shared site: Ni (3.4 Å from the guest). An atom of Ni (2.6 Å from the guest) lies off the sites, 2.06 Å from an atom of Si. An atom of Ni (3.9 Å from the guest) lies off the sites, 2.05 Å from an atom of Si.", "guest's nearest atoms' distances, Å": {"Si": [2.55, 2.58, 2.64, 2.66, 2.68], "Ni": [2.59, 2.6, 2.63, 2.63, 2.65, 2.67, 2.69, 2.7, 2.78, 3.13]}, "guest's Bader charge, e": 1.63, "guest's Bader volume, Å³": 4.7, "guest's moment, μB": 0.0, "relaxation volume, Å³": 25.0, "atoms around the guest (x y z from it, Å)": "Si 1.58 1.95 0.48; Si 1.52 -1.97 0.67; Ni -2.49 -0.02 -0.70; Ni -0.67 -0.05 -2.52; Ni -1.57 -1.86 0.99; Ni 0.45 -0.80 2.46; Si -1.30 1.85 -1.36; Ni -1.60 1.90 0.92; Si -1.29 -1.92 -1.32; Ni 2.53 -0.04 -0.84; Si -1.35 0.18 2.31; Ni 1.02 -1.87 -1.65; Ni 1.02 1.80 -1.73; Ni 2.28 0.12 1.58; Ni 0.45 1.75 2.56; Si 1.54 -0.04 -3.00", "strain energy of the fixed cell, eV": 0.42}}}, "compared": {"Ni-rich": {"lowest of these sites": {"r²SCAN": "Si site", "PBEsol": "Si site", "RPBE": "Si site", "optB86b-vdW": "Si site"}, "each route's highest saddle over the guest on its lowest site, eV": {"as an interstitial": {"r²SCAN": 5.66, "PBEsol": 5.86, "RPBE": 5.19, "optB86b-vdW": 5.45}, "by Ni vacancies": {"r²SCAN": 4.08, "PBEsol": 4.38, "RPBE": 3.95, "optB86b-vdW": 4.14}}, "lowest of these routes": {"r²SCAN": "by Ni vacancies", "PBEsol": "by Ni vacancies", "RPBE": "by Ni vacancies", "optB86b-vdW": "by Ni vacancies"}}, "Si-rich": {"lowest of these sites": {"r²SCAN": "Ni site", "PBEsol": "Ni site", "RPBE": "Ni site", "optB86b-vdW": "Ni site"}, "each route's highest saddle over the guest on its lowest site, eV": {"as an interstitial": {"r²SCAN": 4.81, "PBEsol": 4.94, "RPBE": 4.3, "optB86b-vdW": 4.49}, "by Ni vacancies": {"r²SCAN": 1.65, "PBEsol": 1.59, "RPBE": 1.51, "optB86b-vdW": 1.57}}, "lowest of these routes": {"r²SCAN": "by Ni vacancies", "PBEsol": "by Ni vacancies", "RPBE": "by Ni vacancies", "optB86b-vdW": "by Ni vacancies"}}}, "notes_on_the_results": {"doubts": ["With the lowest interstitial the whole cell distorts (its far half by 0.10 Å), so that energy may depend much on the cell's size.", "The route as an interstitial has doubts, which its own record lists."]}, "run_times": ["r²SCAN relaxation of the perfect supercell, in our DFT code (96 atoms): 31 s on 16 vCPUs (AMD EPYC).", "r²SCAN single points at the full cutoff, on the fine mesh with a search for lower electronic states, and on the coarse mesh, in our DFT code, 9 runs (96 to 97 atoms): 29 to 34 s each on one H100.", "single points in PBEsol, RPBE, optB86b-vdW, in our DFT code, 4 runs (96 to 97 atoms): 9 to 27 s each on one H100.", "relaxations of a reference crystal or molecule in each functional, in our DFT code, 8 runs (1 to 12 atoms): 6 to 52 s each on 8 vCPUs (AMD EPYC).", "a search for single sites' forms with the learned potential PET-OMat-S 1.0, which only proposes structures, 2 runs (96 atoms): 53 to 83 s each on 4 vCPUs (AMD EPYC).", "r²SCAN relaxations of one site, in our DFT code, 2 runs (96 atoms): 57 to 107 s each on 8 vCPUs (Intel Xeon 6975P-C).", "a search for forms and paths with the learned potential PET-OMat-S 1.0, which only proposes structures (97 atoms): 1,529 s on 8 vCPUs (Intel Xeon).", "a stretch of the search for the lowest path, which is many r²SCAN relaxations and elastic bands, in our DFT code (97 atoms): 573 s on one H100."]}